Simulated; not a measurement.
{"formula": "Ag2TeS3", "space_group": "Cc", "property": "refractive index and optical absorption", "method": {"name": "r²SCAN by independent particles, moved to HSE06's gap, without excitons, local fields, phonons or spin–orbit coupling", "program": "dft", "known_error": "In our tests on 54 crystals with direct gaps over 1.2 eV, it missed the refractive index measured below the gap by 3% on average, while Abbe numbers were about a quarter too high, and absorption near the edge was often only half the measured."}, "notes": ["Local fields, which are strong in a molecule or a molecular ion, would lower the index most along its bonds, and can halve the birefringence. If p, d or f levels of Te form a band edge, spin–orbit coupling mixes them, which can brighten a weak or forbidden transition, though not one that parity forbids, and can shrink the spread between polarisations.", "The onsets share the error of HSE06's gap. In our tests on 80 compounds of Cu or Ag, HSE06 missed the measured gap by 0.35 eV on average, and was usually too narrow.", "The remaining notes are on the crystal's structure and ground state.", "r²SCAN puts Cu's and Ag's filled d levels too high, so such a compound's gap is typically 0.6 to 1.1 eV too narrow, and can close."], "values": {"refractive_index_at_long_wavelengths": 2.75, "electronic_permittivity": 7.55, "refractive_index_at_589_nm": 3.12, "refractive_index_at_589_nm_by_polarisation": {"nearly perpendicular to the ab plane": 2.96, "at 3° from a": 3.19, "along b": 3.21}, "birefringence_at_long_wavelengths": 0.197, "birefringence_at_589_nm": 0.253, "abbe_number": null, "onset_of_direct_absorption_at_1_per_μm_eV": 2.4, "onset_above_band_gap_eV": 0.12, "onset_of_direct_absorption_at_10_per_μm_eV": 2.65, "direct_absorption_at_589_nm_per_μm": 0, "efficiency_of_an_ideal_solar_cell_0.5_μm_thick_by_direct_absorption_percent": 14.7}, "structure": {"cell": {"a": 6.832, "b": 11.562, "c": 7.987, "beta": 115.79}, "sites": [["Ag", "4a", 0, 0.0499, 0], ["Ag", "4a", 0.004, 0.2808, 0.455], ["Te", "4a", 0.0149, 0.3954, 0.9857], ["S", "4a", 0.2308, 0.2287, 0.1007], ["S", "4a", 0.2598, 0.4601, 0.6801], ["S", "4a", 0.281, 0.128, 0.6375]], "relaxed_in": "r²SCAN", "starting_structure": "a measured one from the Crystallography Open Database"}, "ground_state": {"method": "r²SCAN", "program": "dft", "energy_above_hull_meV_per_atom": 0, "magnetic_order": "none"}, "notes_on_the_results": {"notes": ["Every transition is moved up by 0.69 eV, which makes the least direct gap 2.27 eV, as in HSE06. That is also its band gap.", "The transition across r²SCAN's least direct gap, at Γ, is weak: its Kane energy 2|p|²/m is 0.22 eV, as a mean over polarisations. The first transition at that point whose mean Kane energy is 1 eV or more lies 0.31 eV higher.", "Some polarisation reaches 1 per μm at 2.30 eV, and at 2.51 eV all of them do, a spread of 0.21 eV. The first polarisation lies at 16° from a and the last along b, 90° apart.", "Up to 9 eV, the mean ε₂, smoothed, has peaks of 9.1 at 4.3 eV and 7.1 at 7.8 eV.", "The mean index rises by 0.5811 from 656 to 486 nm, for an Abbe number of 3.7, which doesn't count, since the crystal absorbs at or near those wavelengths.", "Sunlight (AM1.5G) offers 9.4 mA/cm² above the band gap of 2.27 eV, of which a film 500 nm thick on a mirror, with no reflection at its front, absorbs 8.1. With only the radiative loss of a perfect absorber with that gap, a film's efficiency would be 14.7%."]}, "run_times": {"this_property": ["HSE06 single point with band energies (12 atoms, 36 k-points, bands at 3 k-points): 38 s on 16 vCPUs (AMD EPYC).", "r²SCAN single point with independent-particle optics, 2 runs (12 atoms, 63 k-points): 25 s (1 k-point for the optics, 21 empty bands) and 5.2 min (53 empty bands) on 4 vCPUs (AMD EPYC).", "Together these used 33 vCPU-minutes."]}}